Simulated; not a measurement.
{"property": "hyperfine couplings of a paramagnetic defect, as ESR and ENDOR would see them", "host": "α-Al₂O₃", "formula": "Al2O3", "defect": "C on a site of Al next to N on a site of O", "symbol": "C_Al–N_O", "charge": 1, "spin_S": "1/2", "method": "Every coupling is calculated by DFT, and not measured, in the plane-wave PAW program VASP 6.6.1 (a patched build), with the tensors as in Szász, Hornos, Marsman and Gali (Phys. Rev. B 88, 075202). Each is under its method's name: the screened hybrid HSE06; DD-PBE0, an unscreened hybrid with a share of 1/ε∞ = 0.322 of exact exchange (with ε∞ from r²SCAN in our DFT code); the meta-GGA r²SCAN; or the GGA PBEsol. With less exact exchange a trapped carrier tends to spread further. The cell has 190 sites, on r²SCAN's lattice from our DFT code, with the Γ point alone, a cutoff of 400 eV and the PAW files Al_GW, C, N and O. The starting structure and the spin came from an earlier search over sites, shapes and spins, in r²SCAN and HSE06 in our DFT code. HSE06 relaxed it at that spin, aiming at forces under 0.05 eV/Å. Each method was then made self-consistent at that one structure and spin, from HSE06's orbitals. The contact term includes VASP's perturbative term for the core's polarisation at C, N and O, which VASP finds with a GGA's potential in every method. It leaves out the frozen core's polarisation at Al. The calculation is scalar-relativistic, with no spin–orbit coupling, and so has no g shift and no orbital term. It has no vibrations either. Nuclear spins, moments and abundances are from EasySpin's table, after Stone (IAEA INDC(NDS)-0658 and 0650).", "lab_check": "For nuclei other than transition-metal guests' own, the method passed its check against 73 measured couplings of 45 centres: HSE06's median error in a coupling's size was 7%, with 65 within 30%. DD-PBE0's was 7%, r²SCAN's 10% and PBEsol's 19%. HSE06's median error in 16 measured quadrupole couplings' sizes was 8%, and 58 of 71 centres had the point group of their source's model. Signs weren't checked, and many of the measured values were read from abstracts or from others' tables. Another 8 measured centres have no finished calculation.", "known_error": "In tests in HSE06 on a few centres, the largest coupling of the atom with the most spin changed by up to 7% in a cell twice as large (5 centres, in SiC, AlN, Si₃N₄ and HfO₂), by up to 3% with a higher cutoff and finer grids (9 centres), and by under 1% when relaxed further (10). In the first two of those tests, weaker couplings changed by up to 11% and 6%. All of those were at the Γ point. For five more centres in smaller cells of InGaZnO₄, In₂O₃ and ZnO, three of them at a mean-value point, the higher cutoff and finer grids changed none by over 4%. In narrower gaps the spin reaches further, and the errors are larger: for Se⁺ in Si, in PBEsol, 512 sites on a mesh changed the nearest Si's coupling by about 20%, and a weaker one by over a factor of two. Each PAW file was tested on a few small radicals or free ions, against all-electron X2C in PySCF in the same functional, with the coupling's operator by our own code. Each isotope below has VASP's error in a for the worst test with s-like spin, and for the worst with pure p or d spin, whose a comes from polarisation alone, where there was such a test. Those errors are percentages of the all-electron HSE06 value, and a positive one lies on the side away from zero. With p or d spin, much of r²SCAN's and PBEsol's difference from HSE06 in a is this error in the core's treatment, so b and the atoms' spins compare the functionals more fairly. The field gradients weren't tested in that way. Quadrupole couplings of B, Zn, Ga, Ge and In may be somewhat off. Searching 61 defects again, with three times the random moves, found a lower state at 7 of their 183 stable charges (4%).", "definitions": "Couplings are for H = S·A·I, with the state's whole spin S, and include the sign of the isotope's magnetic moment. The isotropic part a is the contact term. The axial part b is half of the dipolar principal value of largest size, so an axial tensor has a + 2b along its axis and a − b across it. At g = 2, 28.0 MHz splits a line by 1 mT. Vzz is the electric field gradient's principal value of largest size, and η is |Vxx − Vyy|/|Vzz|. In the methods other than HSE06, b and Vzz are from the principal values whose axes lie nearest to HSE06's. An atom's spin is the net spin, in electrons, of all the space that is nearer to it than to any other atom, so a vacancy's is shared among its neighbours. The parts by angular momentum are those within its PAW sphere, which misses much of a diffuse orbital and can take in some of a neighbour's. Places are in Å from the defect's middle. They and the axes are in the Cartesian frame of the primitive cell below. A small v is a vacancy.", "notes": ["In the search this charge was never the lowest, at any Fermi level in the gap, so it would be seen only out of equilibrium, as after light or irradiation.", "The quadrupole coupling of Al may be somewhat too small, through its PAW file."], "structure_in_HSE06": {"in_words": "One C lies 0.79 Å from a 6-fold site of Al, with 2 O at 1.31 Å and 1 N at 1.33 Å. One N lies 0.41 Å from a 4-fold site of O, with 1 C at 1.33 Å, 3 Al at 2.05 to 2.43 Å and 5 O at 2.29 to 2.66 Å. Those two atoms are 1.33 Å apart.", "atoms_as_element_x_y_z_spin": ["C 0.33 0.58 0.05 0.01", "N -0.33 -0.58 -0.05 0.62", "O -0.32 1.71 0.16 0.04", "O 1.64 0.58 0.11 0.01", "Al 0.34 -2.22 0.98 0.00", "Al -2.04 -0.72 -1.31 0.00", "Al -2.20 -0.84 1.49 0.01", "O 1.04 -0.78 -2.12 0.22"]}, "spin_on_all_atoms_by_element": {"HSE06": {"Al": 0.01, "C": 0.01, "N": 0.62, "O": 0.37}, "DD-PBE0": {"Al": 0.0, "C": 0.01, "N": 0.66, "O": 0.33}, "r²SCAN": {"Al": 0.0, "C": 0.01, "N": 0.58, "O": 0.42}, "PBEsol": {"Al": 0.01, "C": 0.01, "N": 0.48, "O": 0.49}}, "isotopes": {"¹⁴N": {"I": "1", "γ/2π_MHz/T": 3.078, "Q_barn": 0.02044, "natural_abundance_percent": 99.632, "tests_on_radicals": {"with s-like spin": {"all_electron_a_in_HSE06_MHz": 127, "VASP's_error_percent": {"HSE06": 2, "r²SCAN": 13, "PBEsol": 5}}, "with pure p spin": {"all_electron_a_in_HSE06_MHz": 26.2, "VASP's_error_percent": {"HSE06": 6, "r²SCAN": 67, "PBEsol": 22}}, "VASP's_error_in_b_in_HSE06_percent": 3}}, "¹³C": {"I": "1/2", "γ/2π_MHz/T": 10.708, "natural_abundance_percent": 1.07, "tests_on_radicals": {"with s-like spin": {"all_electron_a_in_HSE06_MHz": 288, "VASP's_error_percent": {"HSE06": 1, "r²SCAN": 9, "PBEsol": 5}}, "with pure p spin": {"all_electron_a_in_HSE06_MHz": 83.2, "VASP's_error_percent": {"HSE06": 5, "r²SCAN": 40, "PBEsol": 19}}, "VASP's_error_in_b_in_HSE06_percent": 3}}, "¹⁷O": {"I": "5/2", "γ/2π_MHz/T": -5.774, "Q_barn": -0.0256, "natural_abundance_percent": 0.038, "tests_on_radicals": {"with s-like spin": {"all_electron_a_in_HSE06_MHz": -275, "VASP's_error_percent": {"HSE06": 3, "r²SCAN": 15, "PBEsol": 6}}, "with pure p spin": {"all_electron_a_in_HSE06_MHz": -58.8, "VASP's_error_percent": {"HSE06": 5, "r²SCAN": 69, "PBEsol": 19}}, "VASP's_error_in_b_in_HSE06_percent": 2}}, "²⁷Al": {"I": "5/2", "γ/2π_MHz/T": 11.103, "Q_barn": 0.1466, "natural_abundance_percent": 100.0, "tests_on_radicals": {"with s-like spin": {"all_electron_a_in_HSE06_MHz": 640, "VASP's_error_percent": {"HSE06": -1, "r²SCAN": -5, "PBEsol": 0}}, "with pure p spin": {"all_electron_a_in_HSE06_MHz": -118, "VASP's_error_percent": {"HSE06": 4, "r²SCAN": 11, "PBEsol": -4}}, "VASP's_error_in_b_in_HSE06_percent": 0}}}, "about_the_shells": "No symmetry was imposed on the runs. The approximate point group has those of the crystal's operations that keep the nearby atoms within 0.07 Å (0.2 Å in a flexible network, if its bonds match), and the main spins and their couplings within 15%, in HSE06 or on a mesh if one was run. Spins and tensors are averaged over it, since the supercell and its k-point often have less symmetry than the defect. Where they split like nuclei by more than that, the group found is too low. A shell is the nuclei of one element that lie about as far from the defect's middle and whose principal values match within about 5% of the largest, by symmetry or by chance. Its values are their mean, and its place, neighbours and axis are those of one of them. Only the defect's own atoms, those with the most spin and the most strongly coupled are given, and none that lies nearly as close to the defect's image in the next cell. The values are for one frozen structure, whose spin can be gathered on fewer atoms than ESR finds. A real centre that hops or tunnels between like distortions shows their average, and one on another of the host's sites may differ.", "approximate_point_group": "C1", "shells": [{"nucleus": "¹⁴N", "count": 1, "role": "the defect's own and the one with the most spin in HSE06", "place_Å": "-0.33 -0.58 -0.05", "neighbours": "1 C at 1.33 Å and 2 Al at 2.05 to 2.13 Å", "spin_on_each_atom": {"HSE06": 0.616, "DD-PBE0": 0.657, "r²SCAN": 0.576, "PBEsol": 0.484}, "spin_in_its_sphere_in_HSE06": {"s": 0.018, "p": 0.431}, "isotropic_a_MHz": {"HSE06": 29.5, "DD-PBE0": 32.4, "r²SCAN": 44.3, "PBEsol": 17.8}, "core's_part_of_a_in_HSE06_MHz": -31.9, "axial_b_MHz": {"HSE06": 32.3, "DD-PBE0": 34.3, "r²SCAN": 30.8, "PBEsol": 25.0}, "principal_values_in_HSE06_MHz": [94.1, -3.36, -2.17], "axis_of_b_in_HSE06": "0.70 -0.42 -0.58", "quadrupole_coupling_eQVzz/h_MHz": {"HSE06": -4.05, "DD-PBE0": -4.27, "r²SCAN": -3.83, "PBEsol": -3.15}, "η_in_HSE06": 0.81}, {"nucleus": "¹³C", "count": 1, "role": "the defect's own", "place_Å": "0.33 0.58 0.05", "from_the_nearest_atom_with_the_most_spin_Å": 1.33, "neighbours": "2 O at 1.31 Å and 1 N at 1.33 Å", "spin_on_each_atom": {"HSE06": 0.01, "DD-PBE0": 0.009, "r²SCAN": 0.005, "PBEsol": 0.012}, "spin_in_its_sphere_in_HSE06": {"s": -0.004, "p": -0.005}, "isotropic_a_MHz": {"HSE06": -26.1, "DD-PBE0": -29.0, "r²SCAN": -24.7, "PBEsol": -18.5}, "core's_part_of_a_in_HSE06_MHz": 0.59, "axial_b_MHz": {"HSE06": 2.16, "DD-PBE0": 2.35, "r²SCAN": 2.07, "PBEsol": 1.57}, "principal_values_in_HSE06_MHz": [-29.6, -26.9, -21.8], "axis_of_b_in_HSE06": "0.46 0.89 0.01"}, {"nucleus": "¹⁷O", "count": 1, "place_Å": "1.04 -0.78 -2.12", "from_the_nearest_atom_with_the_most_spin_Å": 2.49, "neighbours": "3 Al at 1.80 to 1.93 Å", "spin_on_each_atom": {"HSE06": 0.221, "DD-PBE0": 0.192, "r²SCAN": 0.239, "PBEsol": 0.264}, "spin_in_its_sphere_in_HSE06": {"s": 0.007, "p": 0.192}, "isotropic_a_MHz": {"HSE06": -40.1, "DD-PBE0": -41.6, "r²SCAN": -48.2, "PBEsol": -28.7}, "core's_part_of_a_in_HSE06_MHz": 30.9, "axial_b_MHz": {"HSE06": -37.2, "DD-PBE0": -32.9, "r²SCAN": -39.5, "PBEsol": -41.6}, "principal_values_in_HSE06_MHz": [-115, -3.01, -2.8], "axis_of_b_in_HSE06": "-0.59 0.08 0.80", "quadrupole_coupling_eQVzz/h_MHz": {"HSE06": 1.65, "DD-PBE0": 1.37, "r²SCAN": 1.77, "PBEsol": 1.97}, "η_in_HSE06": 0.39}, {"nucleus": "¹⁷O", "count": 1, "place_Å": "-0.32 1.71 0.16", "from_the_nearest_atom_with_the_most_spin_Å": 2.3, "neighbours": "1 C at 1.31 Å and 2 Al at 2.02 to 2.21 Å", "spin_on_each_atom": {"HSE06": 0.037, "DD-PBE0": 0.038, "r²SCAN": 0.036, "PBEsol": 0.035}, "spin_in_its_sphere_in_HSE06": {"s": 0.001, "p": 0.032}, "isotropic_a_MHz": {"HSE06": -3.49, "DD-PBE0": -4.2, "r²SCAN": -4.6, "PBEsol": -1.53}, "core's_part_of_a_in_HSE06_MHz": 5.6, "axial_b_MHz": {"HSE06": -7.16, "DD-PBE0": -7.36, "r²SCAN": -7.01, "PBEsol": -6.46}, "principal_values_in_HSE06_MHz": [-17.8, 3.89, 3.45], "axis_of_b_in_HSE06": "0.10 0.80 -0.59", "quadrupole_coupling_eQVzz/h_MHz": {"HSE06": -8.45, "DD-PBE0": -8.58, "r²SCAN": -8.38, "PBEsol": -7.81}, "η_in_HSE06": 0.56}, {"nucleus": "¹⁷O", "count": 1, "place_Å": "-2.79 0.43 0.11", "from_the_nearest_atom_with_the_most_spin_Å": 2.66, "neighbours": "4 Al at 1.83 to 1.97 Å", "spin_on_each_atom": {"HSE06": 0.028, "DD-PBE0": 0.027, "r²SCAN": 0.032, "PBEsol": 0.036}, "spin_in_its_sphere_in_HSE06": {"s": 0.001, "p": 0.024}, "isotropic_a_MHz": {"HSE06": -6.53, "DD-PBE0": -7.21, "r²SCAN": -7.79, "PBEsol": -4.62}, "core's_part_of_a_in_HSE06_MHz": 4.0, "axial_b_MHz": {"HSE06": -5.15, "DD-PBE0": -5.03, "r²SCAN": -5.81, "PBEsol": -6.08}, "principal_values_in_HSE06_MHz": [-16.8, -1.39, -1.37], "axis_of_b_in_HSE06": "0.89 -0.44 -0.11", "quadrupole_coupling_eQVzz/h_MHz": {"HSE06": 2.32, "DD-PBE0": 2.33, "r²SCAN": 2.23, "PBEsol": 2.19}, "η_in_HSE06": 0.49}, {"nucleus": "²⁷Al", "count": 1, "place_Å": "0.34 -2.22 0.98", "from_the_nearest_atom_with_the_most_spin_Å": 2.05, "neighbours": "5 O at 1.84 to 1.97 Å and 1 N at 2.05 Å", "spin_on_each_atom": {"HSE06": 0.001, "DD-PBE0": 0.0, "r²SCAN": 0.0, "PBEsol": 0.003}, "spin_in_its_sphere_in_HSE06": {"s": -0.001, "p": -0.001, "d": 0.001}, "isotropic_a_MHz": {"HSE06": -12.8, "DD-PBE0": -13.7, "r²SCAN": -12.2, "PBEsol": -7.58}, "axial_b_MHz": {"HSE06": 1.32, "DD-PBE0": 1.35, "r²SCAN": 1.18, "PBEsol": 1.39}, "principal_values_in_HSE06_MHz": [-14.1, -14.0, -10.1], "axis_of_b_in_HSE06": "-0.28 0.77 -0.57", "quadrupole_coupling_eQVzz/h_MHz": {"HSE06": 4.21, "DD-PBE0": 4.38, "r²SCAN": 3.89, "PBEsol": 3.72}, "η_in_HSE06": 0.68}, {"nucleus": "¹⁷O", "count": 1, "place_Å": "-1.36 0.62 2.26", "from_the_nearest_atom_with_the_most_spin_Å": 2.79, "neighbours": "4 Al at 1.84 to 2.03 Å", "spin_on_each_atom": {"HSE06": 0.021, "DD-PBE0": 0.02, "r²SCAN": 0.023, "PBEsol": 0.024}, "spin_in_its_sphere_in_HSE06": {"s": 0.001, "p": 0.018}, "isotropic_a_MHz": {"HSE06": -3.67, "DD-PBE0": -4.13, "r²SCAN": -4.63, "PBEsol": -2.01}, "core's_part_of_a_in_HSE06_MHz": 2.93, "axial_b_MHz": {"HSE06": -3.84, "DD-PBE0": -3.77, "r²SCAN": -4.15, "PBEsol": -4.1}, "principal_values_in_HSE06_MHz": [-11.3, 0.2, 0.13], "axis_of_b_in_HSE06": "-0.43 0.57 0.70", "quadrupole_coupling_eQVzz/h_MHz": {"HSE06": 2.6, "DD-PBE0": 2.6, "r²SCAN": 2.53, "PBEsol": 2.47}, "η_in_HSE06": 0.51}, {"nucleus": "²⁷Al", "count": 1, "place_Å": "-2.04 -0.72 -1.31", "from_the_nearest_atom_with_the_most_spin_Å": 2.13, "neighbours": "5 O at 1.76 to 2.06 Å and 1 N at 2.13 Å", "spin_on_each_atom": {"HSE06": -0.004, "DD-PBE0": -0.005, "r²SCAN": -0.004, "PBEsol": -0.002}, "spin_in_its_sphere_in_HSE06": {"s": -0.001, "p": -0.002, "d": -0.001}, "isotropic_a_MHz": {"HSE06": -10.6, "DD-PBE0": -11.1, "r²SCAN": -10.1, "PBEsol": -8.66}, "axial_b_MHz": {"HSE06": 0.56, "DD-PBE0": 0.58, "r²SCAN": 0.5, "PBEsol": 0.49}, "principal_values_in_HSE06_MHz": [-11.2, -11.1, -9.49], "axis_of_b_in_HSE06": "0.94 0.11 0.33", "quadrupole_coupling_eQVzz/h_MHz": {"HSE06": -6.44, "DD-PBE0": -6.55, "r²SCAN": -6.17, "PBEsol": -6.09}, "η_in_HSE06": 0.71}], "agreement_between_methods": {"about": "Each is against HSE06. The overlap is 1 − Σ|s − s′|/Σ(|s| + |s′|) over all atoms, and is 1 where their spins are the same. The counts and the mean are over the shells above that have a principal value of 5 MHz or more in HSE06, and the mean is of the changes' sizes, in the principal value whose axis lies nearest to that of HSE06's largest.", "DD-PBE0": {"overlap_of_the_atoms'_spins": 0.96, "shells_with_the_same_sign_of_a": "8 of 8", "same_strongest_shell": true, "mean_change_in_the_largest_principal_value_percent": 6}, "r²SCAN": {"overlap_of_the_atoms'_spins": 0.95, "shells_with_the_same_sign_of_a": "8 of 8", "same_strongest_shell": true, "mean_change_in_the_largest_principal_value_percent": 9}, "PBEsol": {"overlap_of_the_atoms'_spins": 0.87, "shells_with_the_same_sign_of_a": "8 of 8", "same_strongest_shell": true, "mean_change_in_the_largest_principal_value_percent": 17}}, "host_crystal": {"space_group": "R-3c", "primitive_cell_Å": ["-4.7596 0.0000 0.0000", "2.3798 -4.1219 0.0000", "-2.3798 1.3740 4.3321"], "supercell_matrix": [[-2, -3, -1], [0, 2, -1], [3, 0, -1]], "nearest_image_Å": 12.7}, "run_times": ["a rough start in PBEsol or PBEsol+U, an HSE06 relaxation, and the couplings in HSE06 and then in the three other methods, in VASP (190 atoms): 5,378 s on 16 vCPUs (AMD EPYC)."]}